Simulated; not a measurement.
{"material": "PdSi on InP(110)", "family": "semiconductors under one contact", "design": {"semiconductor": "InP", "face": "(110)", "contact": "PdSi"}, "name": "PdSi on InP(110)", "semiconductor": "InP", "semiconductor_face": "(110)", "contact": "PdSi", "contact_structure": "MnP type", "contact_space_group": "Pnma", "spin": "none, so any magnetic order is left out", "terminating_element": null, "segregated_element": null, "method": "Periodic cells of alternating semiconductor and contact, each with two interfaces and its own orientation of the contact, which takes the strain. The learned potential PET-MAD chose each cell's endings and arrangement. Our DFT code then relaxed all but the semiconductor's middle in r²SCAN (PAW, 480 eV). A barrier joins r²SCAN's Fermi level to the bulk's HSE06 band edges through the electrostatic potential in that middle, with spin–orbit coupling in the valence edge. It and the interface energy are means of the cell's two interfaces. The interface energy is against the bulk semiconductor and the strained contact, whose strain energy is the learned potential's, at the chemical potentials given, which are in the middle of any range that is left free, and against the pure element for any added atoms. That with no reservoir has each cell at the potentials that favour it least, of those that the two crystals allow. A relaxation has settled once its forces are under 0.12 eV/Å and the next step promises under 0.03 eV, or once they are under 0.35 eV/Å and two steps have gained under 0.03 eV.", "check_against_measurements": {"summary": "The calculated electron barriers were compared with 84 published values, for cleanly laid metals and a few silicides on 16 semiconductors, and their difference between two semiconductors under one contact was 0.42 eV off (root mean square), or 0.38 eV without two partly finished cases. Diamond, SiC, GaN and ZnO were then set aside, as their barriers had been 0.6 to 1.2 eV off in separate checks of changing the contact, and on the other eleven it was 0.30 eV off, against 0.58 eV for predicting none, with barriers that were 0.16 eV too low on average, and nearly 0.4 eV on ZnS, ZnTe and CdTe. The difference between two contacts on one III–V crystal was worse than predicting none, and so was that between two nitrides or other such compounds on Si or Ge. On Ge, counting a later comparison, six of the seven contacts that were calculated under 0.35 eV measure 0.49 to 0.60. The ordered alloys, InAs, GaSb, AlSb, AlP, BP, BAs, BeTe, CdSe, the polar faces of CdS, compound contacts on any of these but Si and Ge, hole barriers, interface energies and the effect of changing the face are unchecked.", "properties": {"electron barrier": {"bar": "missed, with an error in a change of 0.42 eV, against a bar of 0.40 and 1.50 for predicting no change, once two partly finished cases are counted", "least_change_taken_as_resolved": "0.45 eV"}}, "failed": {"a barrier's change between two contacts on one III–V crystal": "an error in a change of 0.22 eV, against a bar of 0.40 and 0.17 for predicting no change", "a barrier's change between two nitrides or other such compounds on Si or Ge": "an error in a change of 0.36 eV, against a bar of 0.40 and 0.26 for predicting no change"}}, "notes": ["every interface is clean and at 0 K; the search lets the outer 3 to 4 Å of each crystal mix, which for a reactive metal can take up most or all of the contact, as that may be only 11 Å thick", "the search is short and can miss the lowest arrangement, and the barriers have no image lowering or band bending", "the k-mesh is shifted to leave out the zone's centre, so states at a band's very edge aren't sampled; a negative barrier means that the Fermi level lies in the band, and its size is rough", "VASP supplied the band edges' small steps from the k-mesh to the true extrema, and the spin–orbit shift"], "electron_barrier_eV": 0.36, "hole_barrier_eV": 0.97, "hse06_band_gap_eV": 1.34, "interface_energy_J_per_m2": 0.75, "interface_energy_with_no_reservoir_J_per_m2": 1.13, "values_are": "means over the cells", "cells_without_a_result": 0, "barrier_standard_error_eV": 0.07, "barrier_standard_error_is": "from the 0.14 eV by which such a contact's cells usually scatter", "chemical_potentials_against_the_elements_eV": {"In": -0.38, "P": -0.38, "Pd": -0.51, "Si": -0.51}, "cells": [{"contact_face": "(001)", "contact_strains_percent": [5.8, -3.2], "area_angstrom2": 98.6, "formula": "In46P46Pd60Si50", "electron_barrier_eV": 0.33, "hole_barrier_eV": 1.01, "interface_energy_J_per_m2": 0.65, "rough_electron_barriers_at_the_semiconductors_upper_and_lower_faces_from_the_field_in_its_middle_eV": [0.47, 0.18], "k_mesh": [4, 2, 1], "largest_force_eV_per_angstrom": 0.059, "relaxation_settled": true, "thickest_mixed_layer_angstrom": 0.0, "contact_atoms": 110, "contact_atoms_over_3.6_angstrom_from_the_semiconductors": 81, "structure_from_the_learned_potential": {"lattice_angstrom": [[0.0, 5.904, 0.0], [-16.698, 0.0, 0.0], [-2.032, -1.286, 40.737]], "species": ["Pd", "Pd", "Pd", "Pd", "Pd", "Si", "Si", "Si", "Si", "Si", "Si", "Si", "Si", "Si", "Si", "Pd", "Pd", "Pd", "Pd", "Pd", "Pd", "Pd", "Pd", "Pd", "Pd", "P", "P", "P", "P", "In", "In", "In", "In", "In", "In", "P", "In", "P", "In", "P", "P", "P", "P", "P", "P", "In", "In", "In", "In", "In", "In", "In", "In", "P", "P", "P", "P", "In", "In", "In", "In", "P", "P", "P", "P", "In", "In", "In", "In", "P", "P", "P", "P", "In", "In", "In", "In", "P", "P", "P", "P", "In", "In", "In", "In", "P", "P", "P", "P", "In", "In", "In", "In", "P", "P", "P", "P", "P", "P", "In", "In", "P", "In", "P", "In", "In", "In", "P", "P", "In", "P", "P", "In", "In", "In", "P", "P", "Pd", "Pd", "Pd", "Pd", "Pd", "Pd", "Pd", "Pd", "Pd", "Pd", "Si", "Si", "Si", "Si", "Si", "Si", "Si", "Si", "Si", "Si", "Pd", "Pd", "Pd", "Pd", "Pd", "Pd", "Pd", "Pd", "Pd", "Pd", "Si", "Si", "Si", "Si", "Si", "Si", "Si", "Si", "Si", "Si", "Pd", "Pd", "Pd", "Pd", "Pd", "Pd", "Pd", "Pd", "Pd", "Pd", "Si", "Si", "Si", "Si", "Si", "Si", "Si", "Si", "Si", "Si", "Pd", "Pd", "Pd", "Pd", "Pd", "Pd", "Pd", "Pd", "Pd", "Pd", "Si", "Si", "Si", "Si", "Si", "Si", "Si", "Si", "Si", "Si", "Pd", "Pd", "Pd", "Pd", "Pd"], "cartesian_positions_angstrom": [[-5.995, 0.368, -16.192], [-2.641, 0.358, -16.153], [-12.653, 0.345, -16.089], [-9.296, 0.378, -16.094], [-16.012, 0.362, -16.062], [-4.316, 2.235, -15.31], [-7.644, 2.257, -15.306], [-0.983, 2.234, -15.279], [-10.987, 2.227, -15.268], [-14.317, 2.216, -15.26], [-5.98, 4.402, -14.49], [-2.69, 4.396, -14.441], [-12.644, 4.415, -14.393], [-9.277, 4.481, -14.408], [-16.031, 4.466, -14.373], [-4.345, 0.213, -13.961], [-7.526, 0.3, -13.864], [-1.08, 0.28, -13.823], [-11.004, 0.284, -13.793], [-14.282, 0.278, -13.769], [-14.36, 3.28, -13.129], [-10.907, 3.294, -13.13], [-1.034, 3.32, -13.124], [-7.609, 3.35, -13.132], [-4.378, 3.308, -13.119], [-6.201, 1.697, -11.802], [-2.098, 1.622, -11.679], [-10.417, 1.54, -11.544], [-14.605, 1.529, -11.498], [-12.523, 0.029, -11.435], [0.018, 0.05, -11.374], [-8.343, 0.037, -11.372], [-4.158, 0.054, -11.354], [-6.267, 2.913, -9.492], [-2.057, 2.931, -9.448], [-12.515, 4.433, -9.388], [-10.451, 2.957, -9.4], [0.01, 4.42, -9.365], [-14.59, 2.965, -9.372], [-8.334, 4.416, -9.361], [-4.168, 4.409, -9.367], [-6.253, 1.491, -7.343], [-2.089, 1.484, -7.327], [-10.425, 1.48, -7.311], [-14.606, 1.472, -7.3], [-12.515, 5.912, -7.293], [-0.004, 5.917, -7.283], [-4.175, 5.914, -7.283], [-8.335, 5.919, -7.28], [-10.436, 2.952, -5.218], [-6.262, 2.952, -5.218], [-2.087, 2.952, -5.218], [-14.611, 2.952, -5.218], [-12.524, 4.428, -5.218], [-8.349, 4.428, -5.218], [-4.174, 4.428, -5.218], [0.0, 4.428, -5.218], [-8.349, 0.0, -3.131], [-4.174, 0.0, -3.131], [0.0, 0.0, -3.131], [-12.524, 0.0, -3.131], [-10.436, 1.476, -3.131], [-6.262, 1.476, -3.131], [-2.087, 1.476, -3.131], [-14.611, 1.476, -3.131], [-6.262, 2.952, -1.044], [-2.087, 2.952, -1.044], [-14.611, 2.952, -1.044], [-10.436, 2.952, -1.044], [-8.349, 4.428, -1.044], [-4.174, 4.428, -1.044], [0.0, 4.428, -1.044], [-12.524, 4.428, -1.044], [-4.174, 0.0, 1.044], [0.0, 0.0, 1.044], [-12.524, 0.0, 1.044], [-8.349, 0.0, 1.044], [-6.262, 1.476, 1.044], [-2.087, 1.476, 1.044], [-14.611, 1.476, 1.044], [-10.436, 1.476, 1.044], [-2.087, 2.952, 3.131], [-14.611, 2.952, 3.131], [-10.436, 2.952, 3.131], [-6.262, 2.952, 3.131], [-4.174, 4.428, 3.131], [0.0, 4.428, 3.131], [-12.524, 4.428, 3.131], [-8.349, 4.428, 3.131], [0.0, 0.0, 5.218], [-12.524, 0.0, 5.218], [-8.349, 0.0, 5.218], [-4.174, 0.0, 5.218], [-2.087, 1.476, 5.218], [-14.611, 1.476, 5.218], [-10.436, 1.476, 5.218], [-6.262, 1.476, 5.218], [-0.041, 4.311, 7.187], [-12.544, 4.379, 7.228], [-10.44, 2.981, 7.278], [-6.243, 3.023, 7.283], [-8.348, 4.495, 7.343], [-14.638, 2.892, 7.352], [-4.152, 4.479, 7.386], [-2.131, 2.856, 7.403], [-0.009, 5.763, 9.246], [-12.671, 5.843, 9.296], [-10.536, 1.542, 9.424], [-14.7, 1.42, 9.436], [-8.38, 0.103, 9.497], [-6.258, 1.668, 9.511], [-2.035, 1.41, 9.55], [-4.132, 5.847, 9.642], [-9.8, 3.764, 10.795], [-6.203, 3.999, 10.797], [-16.484, 3.988, 11.144], [-12.986, 4.06, 11.184], [-14.716, 2.239, 11.749], [-1.308, 2.162, 11.765], [-11.587, 1.99, 11.776], [-7.829, 1.916, 11.758], [-4.682, 1.902, 11.775], [-4.431, 5.045, 12.47], [-8.093, 5.045, 12.454], [-14.767, 5.025, 12.565], [-1.287, 5.116, 12.588], [-11.397, 5.074, 12.631], [-9.712, 1.009, 13.081], [-16.366, 1.037, 13.158], [-2.925, 1.004, 13.148], [-6.248, 0.784, 13.144], [-13.184, 0.975, 13.218], [-4.588, 3.086, 13.914], [-8.006, 3.065, 13.912], [-1.347, 3.144, 13.984], [-11.372, 3.088, 13.992], [-14.732, 3.104, 14.062], [-6.312, 4.911, 14.752], [-9.66, 5.027, 14.798], [-13.118, 5.021, 14.858], [-16.339, 5.045, 14.874], [-2.963, 5.021, 14.84], [-6.302, 2.011, 15.406], [-9.673, 2.056, 15.428], [-13.03, 2.069, 15.503], [-16.409, 2.077, 15.505], [-2.986, 2.051, 15.479], [-4.675, 0.128, 16.239], [-7.975, 0.128, 16.214], [-11.349, 0.133, 16.23], [-14.716, 0.177, 16.324], [-1.334, 0.154, 16.296], [-6.328, 3.923, 17.046], [-9.676, 3.953, 17.039], [-13.031, 3.961, 17.106], [-16.375, 3.969, 17.114], [-2.997, 3.957, 17.081], [-4.674, 2.035, 17.824], [-7.996, 2.032, 17.796], [-11.337, 2.036, 17.819], [-14.708, 2.064, 17.868], [-1.346, 2.052, 17.866], [-4.672, 4.986, 18.54], [-8.001, 4.982, 18.517], [-11.342, 4.99, 18.537], [-14.699, 4.997, 18.589], [-1.341, 4.996, 18.581], [-6.344, 1.003, 19.29], [-9.668, 1.004, 19.283], [-13.011, 1.012, 19.313], [-16.373, 1.011, 19.345], [-3.016, 1.005, 19.323], [-4.664, 3.084, 20.125], [-8.009, 3.082, 20.104], [-11.35, 3.085, 20.117], [-14.693, 3.092, 20.169], [-1.332, 3.088, 20.161], [-6.34, 4.999, 20.862], [-9.685, 5.002, 20.866], [-13.011, 5.007, 20.904], [-16.368, 5.004, 20.929], [-3.003, 5.0, 20.902], [-6.34, 2.045, 21.59], [-9.679, 2.044, 21.589], [-13.007, 2.05, 21.615], [-16.363, 2.047, 21.639], [-3.005, 2.042, 21.622], [-4.68, 0.145, 22.356], [-8.012, 0.151, 22.326], [-11.341, 0.148, 22.371], [-14.683, 0.138, 22.391], [-1.34, 0.14, 22.402], [-6.34, 3.949, 23.149], [-9.703, 3.944, 23.152], [-13.012, 3.949, 23.203], [-16.369, 3.942, 23.225], [-2.988, 3.94, 23.194], [-4.681, 2.033, 23.981], [-8.008, 2.038, 23.958], [-11.356, 2.041, 23.987], [-14.682, 2.022, 23.997], [-1.334, 2.027, 24.012]]}, "structure_relaxed_in_r2scan": {"lattice_angstrom": [[0.0, 5.904, 0.0], [-16.698, 0.0, 0.0], [-2.034, -1.298, 40.697]], "species": ["Pd", "Pd", "Pd", "Pd", "Pd", "Si", "Si", "Si", "Si", "Si", "Si", "Si", "Si", "Si", "Si", "Pd", "Pd", "Pd", "Pd", "Pd", "Pd", "Pd", "Pd", "Pd", "Pd", "P", "P", "P", "P", "In", "In", "In", "In", "In", "In", "P", "In", "P", "In", "P", "P", "P", "P", "P", "P", "In", "In", "In", "In", "In", "In", "In", "In", "P", "P", "P", "P", "In", "In", "In", "In", "P", "P", "P", "P", "In", "In", "In", "In", "P", "P", "P", "P", "In", "In", "In", "In", "P", "P", "P", "P", "In", "In", "In", "In", "P", "P", "P", "P", "In", "In", "In", "In", "P", "P", "P", "P", "P", "P", "In", "In", "P", "In", "P", "In", "In", "In", "P", "P", "In", "P", "P", "In", "In", "In", "P", "P", "Pd", "Pd", "Pd", "Pd", "Pd", "Pd", "Pd", "Pd", "Pd", "Pd", "Si", "Si", "Si", "Si", "Si", "Si", "Si", "Si", "Si", "Si", "Pd", "Pd", "Pd", "Pd", "Pd", "Pd", "Pd", "Pd", "Pd", "Pd", "Si", "Si", "Si", "Si", "Si", "Si", "Si", "Si", "Si", "Si", "Pd", "Pd", "Pd", "Pd", "Pd", "Pd", "Pd", "Pd", "Pd", "Pd", "Si", "Si", "Si", "Si", "Si", "Si", "Si", "Si", "Si", "Si", "Pd", "Pd", "Pd", "Pd", "Pd", "Pd", "Pd", "Pd", "Pd", "Pd", "Si", "Si", "Si", "Si", "Si", "Si", "Si", "Si", "Si", "Si", "Pd", "Pd", "Pd", "Pd", "Pd"], "cartesian_positions_angstrom": [[-5.984, 0.393, -16.197], [-2.65, 0.394, -16.157], [-12.642, 0.399, -16.082], [-9.316, 0.403, -16.098], [-16.013, 0.4, -16.056], [-4.317, 2.237, -15.355], [-7.658, 2.23, -15.334], [-0.972, 2.22, -15.316], [-10.995, 2.221, -15.316], [-14.312, 2.21, -15.298], [-5.956, 4.412, -14.516], [-2.719, 4.412, -14.473], [-12.642, 4.448, -14.432], [-9.264, 4.45, -14.422], [-16.045, 4.461, -14.383], [-4.353, 0.241, -13.947], [-7.554, 0.272, -13.87], [-1.08, 0.27, -13.806], [-10.971, 0.28, -13.77], [-14.297, 0.276, -13.756], [-14.322, 3.282, -13.178], [-10.965, 3.279, -13.182], [-1.076, 3.296, -13.162], [-7.557, 3.31, -13.163], [-4.371, 3.285, -13.146], [-6.182, 1.699, -11.776], [-2.146, 1.647, -11.67], [-10.389, 1.562, -11.547], [-14.627, 1.543, -11.509], [-12.52, 0.06, -11.444], [-0.005, 0.062, -11.373], [-8.324, 0.034, -11.374], [-4.16, -0.014, -11.365], [-6.268, 2.902, -9.481], [-2.046, 2.918, -9.436], [-12.516, 4.444, -9.397], [-10.457, 2.953, -9.402], [0.014, 4.42, -9.368], [-14.582, 2.963, -9.384], [-8.34, 4.407, -9.363], [-4.164, 4.386, -9.35], [-6.256, 1.485, -7.333], [-2.085, 1.478, -7.317], [-10.43, 1.48, -7.31], [-14.605, 1.479, -7.305], [-12.516, 5.91, -7.299], [0.003, 5.913, -7.289], [-4.174, 5.91, -7.287], [-8.339, 5.913, -7.289], [-10.436, 2.952, -5.218], [-6.262, 2.952, -5.218], [-2.087, 2.952, -5.218], [-14.611, 2.952, -5.218], [-12.524, 4.428, -5.218], [-8.349, 4.428, -5.218], [-4.174, 4.428, -5.218], [0.0, 4.428, -5.218], [-8.349, 0.0, -3.131], [-4.174, 0.0, -3.131], [0.0, 0.0, -3.131], [-12.524, 0.0, -3.131], [-10.436, 1.476, -3.131], [-6.262, 1.476, -3.131], [-2.087, 1.476, -3.131], [-14.611, 1.476, -3.131], [-6.262, 2.952, -1.044], [-2.087, 2.952, -1.044], [-14.611, 2.952, -1.044], [-10.436, 2.952, -1.044], [-8.349, 4.428, -1.044], [-4.174, 4.428, -1.044], [0.0, 4.428, -1.044], [-12.524, 4.428, -1.044], [-4.174, 0.0, 1.044], [0.0, 0.0, 1.044], [-12.524, 0.0, 1.044], [-8.349, 0.0, 1.044], [-6.262, 1.476, 1.044], [-2.087, 1.476, 1.044], [-14.611, 1.476, 1.044], [-10.436, 1.476, 1.044], [-2.087, 2.952, 3.131], [-14.611, 2.952, 3.131], [-10.436, 2.952, 3.131], [-6.262, 2.952, 3.131], [-4.174, 4.428, 3.131], [0.0, 4.428, 3.131], [-12.524, 4.428, 3.131], [-8.349, 4.428, 3.131], [0.0, 0.0, 5.218], [-12.524, 0.0, 5.218], [-8.349, 0.0, 5.218], [-4.174, 0.0, 5.218], [-2.087, 1.476, 5.218], [-14.611, 1.476, 5.218], [-10.436, 1.476, 5.218], [-6.262, 1.476, 5.218], [-0.024, 4.317, 7.191], [-12.528, 4.385, 7.239], [-10.415, 2.97, 7.297], [-6.228, 3.025, 7.302], [-8.336, 4.505, 7.355], [-14.62, 2.888, 7.363], [-4.135, 4.481, 7.382], [-2.119, 2.85, 7.412], [-0.001, 5.764, 9.258], [-12.65, 5.839, 9.318], [-10.501, 1.54, 9.454], [-14.686, 1.418, 9.453], [-8.325, 0.091, 9.53], [-6.213, 1.683, 9.55], [-2.025, 1.418, 9.566], [-4.102, 5.806, 9.67], [-9.86, 3.793, 10.772], [-6.235, 4.014, 10.764], [-16.504, 3.998, 11.15], [-13.01, 4.046, 11.18], [-14.712, 2.257, 11.756], [-1.32, 2.19, 11.794], [-11.612, 2.009, 11.794], [-7.872, 1.915, 11.774], [-4.676, 1.91, 11.759], [-4.415, 5.022, 12.433], [-8.11, 5.038, 12.425], [-14.775, 5.013, 12.579], [-1.304, 5.115, 12.624], [-11.422, 5.065, 12.628], [-9.741, 0.976, 13.114], [-16.359, 1.024, 13.156], [-2.934, 0.982, 13.16], [-6.251, 0.767, 13.127], [-13.202, 0.948, 13.223], [-4.621, 3.092, 13.906], [-8.028, 3.102, 13.919], [-1.376, 3.159, 14.02], [-11.348, 3.108, 14.02], [-14.722, 3.133, 14.098], [-6.296, 4.905, 14.736], [-9.668, 4.99, 14.806], [-13.102, 5.011, 14.892], [-16.344, 5.042, 14.907], [-3.008, 4.997, 14.857], [-6.33, 2.005, 15.38], [-9.657, 2.033, 15.422], [-13.024, 2.051, 15.471], [-16.413, 2.067, 15.474], [-3.02, 2.036, 15.458], [-4.704, 0.158, 16.235], [-7.97, 0.144, 16.19], [-11.343, 0.154, 16.228], [-14.71, 0.194, 16.315], [-1.357, 0.165, 16.276], [-6.334, 3.901, 17.042], [-9.666, 3.923, 17.038], [-13.022, 3.933, 17.117], [-16.385, 3.941, 17.121], [-3.018, 3.925, 17.082], [-4.681, 2.054, 17.818], [-7.997, 2.045, 17.794], [-11.347, 2.053, 17.806], [-14.706, 2.076, 17.849], [-1.346, 2.059, 17.841], [-4.682, 4.995, 18.523], [-8.004, 4.991, 18.492], [-11.326, 4.998, 18.525], [-14.704, 5.004, 18.576], [-1.364, 5.006, 18.562], [-6.347, 0.98, 19.266], [-9.67, 0.976, 19.248], [-13.01, 0.978, 19.279], [-16.377, 0.978, 19.304], [-3.02, 0.979, 19.288], [-4.669, 3.104, 20.117], [-8.014, 3.101, 20.092], [-11.355, 3.106, 20.1], [-14.699, 3.109, 20.154], [-1.337, 3.108, 20.137], [-6.348, 4.983, 20.85], [-9.675, 4.988, 20.855], [-13.013, 4.991, 20.895], [-16.379, 4.991, 20.918], [-3.014, 4.987, 20.894], [-6.347, 2.033, 21.555], [-9.696, 2.033, 21.539], [-13.012, 2.035, 21.562], [-16.372, 2.036, 21.584], [-2.995, 2.033, 21.572], [-4.687, 0.164, 22.315], [-8.016, 0.169, 22.29], [-11.337, 0.156, 22.331], [-14.688, 0.159, 22.346], [-1.352, 0.157, 22.366], [-6.342, 3.919, 23.12], [-9.708, 3.921, 23.129], [-13.021, 3.914, 23.168], [-16.367, 3.918, 23.196], [-2.986, 3.916, 23.17], [-4.667, 2.044, 23.93], [-8.03, 2.044, 23.912], [-11.359, 2.046, 23.942], [-14.696, 2.039, 23.952], [-1.325, 2.039, 23.977]]}}, {"contact_face": "(100)", "contact_strains_percent": [-3.2, -3.7], "area_angstrom2": 98.6, "formula": "In48P48Pd60Si50", "electron_barrier_eV": 0.25, "hole_barrier_eV": 1.09, "interface_energy_J_per_m2": 0.83, "k_mesh": [4, 2, 1], "largest_force_eV_per_angstrom": 0.061, "relaxation_settled": true, "thickest_mixed_layer_angstrom": 0.0, "contact_atoms": 110, "contact_atoms_over_3.6_angstrom_from_the_semiconductors": 78, "structure_from_the_learned_potential": {"lattice_angstrom": [[0.0, 5.904, 0.0], [-16.698, 0.0, 0.0], [-4.609, -0.015, 41.125]], "species": ["Pd", "Pd", "Pd", "Pd", "Pd", "Pd", "Pd", "Pd", "Pd", "Pd", "Si", "Si", "Si", "Si", "Si", "Si", "Si", "Si", "Si", "Si", "Pd", "Pd", "Pd", "Pd", "Pd", "Pd", "Pd", "Pd", "Pd", "Pd", "P", "P", "In", "In", "In", "In", "P", "P", "In", "P", "In", "P", "In", "P", "In", "P", "P", "P", "P", "P", "In", "In", "In", "In", "In", "In", "In", "In", "P", "P", "P", "P", "In", "In", "In", "In", "P", "P", "P", "P", "In", "In", "In", "In", "P", "P", "P", "P", "In", "In", "In", "In", "P", "P", "P", "P", "In", "In", "In", "In", "P", "P", "P", "P", "In", "In", "In", "In", "P", "P", "P", "P", "In", "In", "In", "In", "P", "P", "P", "P", "P", "In", "P", "In", "P", "In", "P", "In", "P", "P", "In", "In", "In", "In", "P", "P", "Pd", "Pd", "Pd", "Pd", "Pd", "Pd", "Pd", "Pd", "Pd", "Pd", "Si", "Si", "Si", "Si", "Si", "Si", "Si", "Si", "Si", "Si", "Pd", "Pd", "Pd", "Pd", "Pd", "Pd", "Pd", "Pd", "Pd", "Pd", "Si", "Si", "Si", "Si", "Si", "Si", "Si", "Si", "Si", "Si", "Pd", "Pd", "Pd", "Pd", "Pd", "Pd", "Pd", "Pd", "Pd", "Pd", "Si", "Si", "Si", "Si", "Si", "Si", "Si", "Si", "Si", "Si", "Pd", "Pd", "Pd", "Pd", "Pd", "Pd", "Pd", "Pd", "Pd", "Pd", "Si", "Si", "Si", "Si", "Si", "Si", "Si", "Si", "Si", "Si"], "cartesian_positions_angstrom": [[-1.752, 0.427, -16.309], [-15.05, 0.426, -16.308], [-11.754, 0.407, -16.263], [-8.404, 0.401, -16.252], [-5.059, 0.411, -16.253], [-0.049, 4.106, -16.272], [-13.406, 4.071, -16.202], [-3.4, 4.074, -16.197], [-10.086, 4.074, -16.173], [-6.72, 4.075, -16.161], [-0.049, 1.911, -15.276], [-10.065, 1.86, -15.205], [-6.756, 1.865, -15.194], [-13.399, 1.876, -15.175], [-3.404, 1.877, -15.168], [-1.736, 4.808, -14.346], [-15.058, 4.808, -14.336], [-8.405, 4.787, -14.283], [-11.792, 4.768, -14.248], [-5.016, 4.772, -14.226], [-1.648, 1.19, -13.675], [-15.147, 1.191, -13.669], [-5.106, 1.195, -13.604], [-11.704, 1.185, -13.601], [-8.418, 1.226, -13.566], [-0.05, 3.575, -13.34], [-10.077, 3.43, -13.3], [-6.741, 3.446, -13.268], [-3.313, 3.466, -13.228], [-13.473, 3.455, -13.229], [-10.278, 1.389, -11.662], [-6.396, 1.452, -11.608], [-0.007, 0.133, -11.562], [-4.073, 5.705, -11.5], [-8.258, 5.438, -11.484], [-12.623, 5.65, -11.49], [-14.416, 1.65, -11.477], [-2.25, 1.666, -11.457], [-10.437, 2.825, -9.511], [0.011, 4.546, -9.455], [-6.232, 2.853, -9.449], [-4.208, 4.412, -9.34], [-14.636, 3.027, -9.352], [-12.47, 4.375, -9.332], [-2.054, 3.052, -9.341], [-8.345, 4.285, -9.288], [-10.427, 1.471, -7.329], [-2.08, 1.492, -7.313], [-14.604, 1.484, -7.311], [-6.264, 1.459, -7.308], [-8.353, 5.897, -7.293], [0.006, 0.027, -7.289], [-12.502, 5.916, -7.287], [-4.18, 0.02, -7.28], [-10.436, 2.952, -5.218], [-6.262, 2.952, -5.218], [-2.087, 2.952, -5.218], [-14.611, 2.952, -5.218], [-12.524, 4.428, -5.218], [-8.349, 4.428, -5.218], [-4.174, 4.428, -5.218], [0.0, 4.428, -5.218], [-8.349, 0.0, -3.131], [-4.174, 0.0, -3.131], [0.0, 0.0, -3.131], [-12.524, 0.0, -3.131], [-10.436, 1.476, -3.131], [-6.262, 1.476, -3.131], [-2.087, 1.476, -3.131], [-14.611, 1.476, -3.131], [-6.262, 2.952, -1.044], [-2.087, 2.952, -1.044], [-14.611, 2.952, -1.044], [-10.436, 2.952, -1.044], [-8.349, 4.428, -1.044], [-4.174, 4.428, -1.044], [0.0, 4.428, -1.044], [-12.524, 4.428, -1.044], [-4.174, 0.0, 1.044], [0.0, 0.0, 1.044], [-12.524, 0.0, 1.044], [-8.349, 0.0, 1.044], [-6.262, 1.476, 1.044], [-2.087, 1.476, 1.044], [-14.611, 1.476, 1.044], [-10.436, 1.476, 1.044], [-2.087, 2.952, 3.131], [-14.611, 2.952, 3.131], [-10.436, 2.952, 3.131], [-6.262, 2.952, 3.131], [-4.174, 4.428, 3.131], [0.0, 4.428, 3.131], [-12.524, 4.428, 3.131], [-8.349, 4.428, 3.131], [0.0, 0.0, 5.218], [-12.524, 0.0, 5.218], [-8.349, 0.0, 5.218], [-4.174, 0.0, 5.218], [-2.087, 1.476, 5.218], [-14.611, 1.476, 5.218], [-10.436, 1.476, 5.218], [-6.262, 1.476, 5.218], [-10.453, 2.971, 7.279], [-6.267, 2.975, 7.291], [-2.078, 2.963, 7.287], [-14.626, 2.945, 7.292], [-12.537, 4.41, 7.307], [-8.351, 4.44, 7.311], [-4.179, 4.434, 7.311], [-16.7, 4.421, 7.328], [-14.626, 1.328, 9.283], [-8.335, 0.09, 9.342], [-2.051, 1.417, 9.328], [-4.215, 0.068, 9.354], [-10.49, 1.447, 9.33], [-12.517, 5.796, 9.451], [-6.269, 1.582, 9.451], [-0.019, 5.772, 9.508], [-8.54, 4.602, 11.454], [-4.006, 4.581, 11.472], [-14.553, 2.481, 11.48], [-2.202, 2.69, 11.487], [-10.365, 2.742, 11.486], [-6.292, 3.081, 11.549], [-12.684, 4.392, 11.606], [-16.566, 4.331, 11.653], [-3.058, 0.498, 13.23], [-9.592, 0.507, 13.226], [-13.018, 0.487, 13.268], [-16.364, 0.477, 13.3], [-6.331, 0.623, 13.341], [-14.7, 4.179, 13.559], [-11.38, 4.144, 13.595], [-1.283, 4.134, 13.6], [-4.738, 4.144, 13.666], [-7.919, 4.141, 13.67], [-11.292, 1.818, 14.218], [-1.377, 1.815, 14.246], [-14.684, 1.833, 14.273], [-4.641, 1.856, 14.333], [-8.018, 1.856, 14.341], [-2.983, 4.819, 15.172], [-9.682, 4.82, 15.166], [-13.033, 4.808, 15.189], [-16.342, 4.804, 15.206], [-6.331, 4.858, 15.282], [-12.996, 1.116, 16.151], [-16.364, 1.118, 16.166], [-2.994, 1.114, 16.195], [-9.684, 1.116, 16.189], [-6.335, 1.15, 16.269], [-11.34, 3.355, 16.247], [-14.679, 3.345, 16.244], [-1.339, 3.352, 16.259], [-4.637, 3.371, 16.305], [-8.036, 3.372, 16.305], [-11.349, 5.621, 17.228], [-14.675, 5.638, 17.218], [-1.321, 5.626, 17.233], [-4.656, 5.641, 17.262], [-8.022, 5.644, 17.258], [-9.693, 2.662, 18.094], [-13.007, 2.652, 18.062], [-16.347, 2.657, 18.067], [-2.983, 2.666, 18.098], [-6.34, 2.686, 18.13], [-11.359, 4.088, 19.113], [-14.672, 4.082, 19.097], [-1.304, 4.089, 19.11], [-4.654, 4.098, 19.132], [-8.026, 4.096, 19.132], [-9.695, 0.43, 19.122], [-13.016, 0.425, 19.104], [-16.332, 0.424, 19.099], [-2.977, 0.429, 19.117], [-6.342, 0.43, 19.134], [-11.363, 1.85, 20.131], [-14.673, 1.85, 20.12], [-1.299, 1.845, 20.115], [-4.658, 1.844, 20.124], [-8.025, 1.848, 20.13], [-9.698, 4.796, 21.006], [-13.018, 4.798, 20.999], [-16.33, 4.795, 20.988], [-2.976, 4.793, 20.994], [-6.345, 4.793, 21.001], [-11.36, 3.375, 22.023], [-14.675, 3.372, 22.017], [-1.302, 3.377, 21.998], [-4.66, 3.379, 21.992], [-8.023, 3.38, 22.01], [-9.693, 1.137, 22.01], [-13.015, 1.128, 22.019], [-16.335, 1.132, 21.999], [-2.976, 1.141, 21.986], [-6.349, 1.144, 21.992], [-11.345, 5.605, 23.06], [-14.684, 5.603, 23.053], [-1.309, 5.61, 23.023], [-4.662, 5.634, 22.997], [-8.021, 5.616, 23.032], [-9.68, 2.664, 23.896], [-13.011, 2.678, 23.902], [-16.348, 2.663, 23.886], [-2.978, 2.681, 23.862], [-6.344, 2.685, 23.868]]}, "structure_relaxed_in_r2scan": {"lattice_angstrom": [[0.0, 5.904, 0.0], [-16.698, 0.0, 0.0], [-4.589, 0.024, 41.199]], "species": ["Pd", "Pd", "Pd", "Pd", "Pd", "Pd", "Pd", "Pd", "Pd", "Pd", "Si", "Si", "Si", "Si", "Si", "Si", "Si", "Si", "Si", "Si", "Pd", "Pd", "Pd", "Pd", "Pd", "Pd", "Pd", "Pd", "Pd", "Pd", "P", "P", "In", "In", "In", "In", "P", "P", "In", "P", "In", "P", "In", "P", "In", "P", "P", "P", "P", "P", "In", "In", "In", "In", "In", "In", "In", "In", "P", "P", "P", "P", "In", "In", "In", "In", "P", "P", "P", "P", "In", "In", "In", "In", "P", "P", "P", "P", "In", "In", "In", "In", "P", "P", "P", "P", "In", "In", "In", "In", "P", "P", "P", "P", "In", "In", "In", "In", "P", "P", "P", "P", "In", "In", "In", "In", "P", "P", "P", "P", "P", "In", "P", "In", "P", "In", "P", "In", "P", "P", "In", "In", "In", "In", "P", "P", "Pd", "Pd", "Pd", "Pd", "Pd", "Pd", "Pd", "Pd", "Pd", "Pd", "Si", "Si", "Si", "Si", "Si", "Si", "Si", "Si", "Si", "Si", "Pd", "Pd", "Pd", "Pd", "Pd", "Pd", "Pd", "Pd", "Pd", "Pd", "Si", "Si", "Si", "Si", "Si", "Si", "Si", "Si", "Si", "Si", "Pd", "Pd", "Pd", "Pd", "Pd", "Pd", "Pd", "Pd", "Pd", "Pd", "Si", "Si", "Si", "Si", "Si", "Si", "Si", "Si", "Si", "Si", "Pd", "Pd", "Pd", "Pd", "Pd", "Pd", "Pd", "Pd", "Pd", "Pd", "Si", "Si", "Si", "Si", "Si", "Si", "Si", "Si", "Si", "Si"], "cartesian_positions_angstrom": [[-1.738, 0.391, -16.307], [-15.113, 0.388, -16.31], [-11.743, 0.378, -16.288], [-8.434, 0.375, -16.281], [-5.096, 0.376, -16.273], [-0.084, 4.03, -16.264], [-13.436, 4.032, -16.18], [-3.395, 4.027, -16.189], [-10.082, 4.014, -16.184], [-6.772, 4.021, -16.16], [-0.072, 1.842, -15.226], [-10.085, 1.811, -15.212], [-6.781, 1.815, -15.22], [-13.422, 1.822, -15.246], [-3.421, 1.821, -15.22], [-1.752, 4.776, -14.345], [-15.088, 4.778, -14.334], [-8.43, 4.76, -14.281], [-11.779, 4.752, -14.274], [-5.074, 4.745, -14.25], [-1.741, 1.136, -13.637], [-15.084, 1.15, -13.64], [-5.112, 1.16, -13.618], [-11.77, 1.153, -13.61], [-8.442, 1.169, -13.582], [-0.074, 3.531, -13.358], [-10.096, 3.375, -13.32], [-6.785, 3.398, -13.283], [-3.354, 3.447, -13.267], [-13.471, 3.435, -13.27], [-10.284, 1.385, -11.685], [-6.36, 1.483, -11.591], [-0.025, 0.035, -11.696], [-3.964, 5.674, -11.565], [-8.191, 5.476, -11.464], [-12.717, 5.584, -11.536], [-14.344, 1.726, -11.48], [-2.288, 1.777, -11.448], [-10.438, 2.817, -9.538], [0.023, 4.592, -9.472], [-6.196, 2.865, -9.446], [-4.188, 4.449, -9.35], [-14.64, 3.037, -9.344], [-12.466, 4.386, -9.334], [-2.031, 3.078, -9.312], [-8.336, 4.28, -9.296], [-10.417, 1.483, -7.331], [-2.078, 1.502, -7.304], [-14.595, 1.494, -7.307], [-6.268, 1.469, -7.302], [-8.352, 5.894, -7.307], [0.013, 0.039, -7.292], [-12.489, 5.922, -7.297], [-4.181, 0.032, -7.286], [-10.436, 2.952, -5.218], [-6.262, 2.952, -5.218], [-2.087, 2.952, -5.218], [-14.611, 2.952, -5.218], [-12.524, 4.428, -5.218], [-8.349, 4.428, -5.218], [-4.174, 4.428, -5.218], [0.0, 4.428, -5.218], [-8.349, 0.0, -3.131], [-4.174, 0.0, -3.131], [0.0, 0.0, -3.131], [-12.524, 0.0, -3.131], [-10.436, 1.476, -3.131], [-6.262, 1.476, -3.131], [-2.087, 1.476, -3.131], [-14.611, 1.476, -3.131], [-6.262, 2.952, -1.044], [-2.087, 2.952, -1.044], [-14.611, 2.952, -1.044], [-10.436, 2.952, -1.044], [-8.349, 4.428, -1.044], [-4.174, 4.428, -1.044], [0.0, 4.428, -1.044], [-12.524, 4.428, -1.044], [-4.174, 0.0, 1.044], [0.0, 0.0, 1.044], [-12.524, 0.0, 1.044], [-8.349, 0.0, 1.044], [-6.262, 1.476, 1.044], [-2.087, 1.476, 1.044], [-14.611, 1.476, 1.044], [-10.436, 1.476, 1.044], [-2.087, 2.952, 3.131], [-14.611, 2.952, 3.131], [-10.436, 2.952, 3.131], [-6.262, 2.952, 3.131], [-4.174, 4.428, 3.131], [0.0, 4.428, 3.131], [-12.524, 4.428, 3.131], [-8.349, 4.428, 3.131], [0.0, 0.0, 5.218], [-12.524, 0.0, 5.218], [-8.349, 0.0, 5.218], [-4.174, 0.0, 5.218], [-2.087, 1.476, 5.218], [-14.611, 1.476, 5.218], [-10.436, 1.476, 5.218], [-6.262, 1.476, 5.218], [-10.456, 2.985, 7.28], [-6.262, 2.992, 7.289], [-2.067, 2.972, 7.292], [-14.625, 2.944, 7.301], [-12.543, 4.42, 7.3], [-8.352, 4.452, 7.302], [-4.172, 4.445, 7.301], [-16.692, 4.431, 7.322], [-14.624, 1.324, 9.282], [-8.316, 0.121, 9.31], [-2.053, 1.441, 9.328], [-4.228, 0.096, 9.325], [-10.478, 1.482, 9.328], [-12.49, 5.808, 9.447], [-6.267, 1.641, 9.466], [-0.031, 5.773, 9.517], [-8.613, 4.726, 11.445], [-3.95, 4.678, 11.447], [-14.518, 2.52, 11.449], [-2.307, 2.655, 11.524], [-10.261, 2.696, 11.539], [-6.301, 3.001, 11.68], [-12.661, 4.414, 11.587], [-16.574, 4.35, 11.66], [-3.033, 0.492, 13.244], [-9.608, 0.505, 13.251], [-13.043, 0.454, 13.253], [-16.364, 0.438, 13.308], [-6.339, 0.593, 13.34], [-14.712, 4.137, 13.557], [-11.351, 4.132, 13.588], [-1.322, 4.107, 13.598], [-4.66, 4.119, 13.621], [-8.004, 4.102, 13.622], [-11.337, 1.81, 14.217], [-1.354, 1.805, 14.269], [-14.686, 1.818, 14.256], [-4.649, 1.842, 14.302], [-8.01, 1.838, 14.334], [-2.987, 4.789, 15.217], [-9.68, 4.788, 15.21], [-13.037, 4.781, 15.176], [-16.347, 4.774, 15.206], [-6.334, 4.811, 15.21], [-13.028, 1.079, 16.139], [-16.334, 1.082, 16.155], [-3.024, 1.094, 16.167], [-9.677, 1.094, 16.156], [-6.33, 1.096, 16.247], [-11.366, 3.346, 16.248], [-14.677, 3.342, 16.255], [-1.317, 3.342, 16.271], [-4.675, 3.357, 16.286], [-7.998, 3.357, 16.292], [-11.355, 5.623, 17.275], [-14.674, 5.62, 17.305], [-1.328, 5.634, 17.279], [-4.663, 5.62, 17.323], [-8.016, 5.634, 17.31], [-9.69, 2.645, 18.062], [-13.016, 2.636, 18.057], [-16.342, 2.643, 18.064], [-3.0, 2.648, 18.073], [-6.338, 2.678, 18.115], [-11.358, 4.043, 19.15], [-14.672, 4.042, 19.164], [-1.316, 4.045, 19.144], [-4.648, 4.057, 19.187], [-8.039, 4.058, 19.172], [-9.708, 0.42, 19.139], [-13.012, 0.416, 19.139], [-16.347, 0.412, 19.13], [-2.974, 0.419, 19.144], [-6.342, 0.424, 19.156], [-11.354, 1.815, 20.175], [-14.684, 1.804, 20.163], [-1.306, 1.813, 20.164], [-4.654, 1.804, 20.176], [-8.034, 1.81, 20.17], [-9.697, 4.771, 21.008], [-13.013, 4.758, 21.013], [-16.343, 4.763, 20.996], [-2.974, 4.761, 21.01], [-6.353, 4.757, 21.007], [-11.348, 3.37, 22.043], [-14.686, 3.367, 22.035], [-1.296, 3.372, 22.03], [-4.662, 3.377, 22.024], [-8.038, 3.376, 22.04], [-9.691, 1.097, 22.034], [-13.014, 1.093, 22.012], [-16.344, 1.091, 22.02], [-2.966, 1.106, 22.008], [-6.361, 1.108, 21.993], [-11.352, 5.594, 23.123], [-14.677, 5.594, 23.105], [-1.316, 5.597, 23.108], [-4.669, 5.633, 23.066], [-8.01, 5.608, 23.11], [-9.681, 2.683, 23.908], [-13.012, 2.676, 23.87], [-16.35, 2.682, 23.887], [-2.987, 2.686, 23.867], [-6.343, 2.677, 23.857]]}}, {"contact_face": "(010)", "contact_strains_percent": [5.8, 2.2], "area_angstrom2": 73.9, "formula": "In39P38Pd33Si28", "electron_barrier_eV": 0.43, "hole_barrier_eV": 0.91, "interface_energy_J_per_m2": 0.76, "k_mesh": [4, 2, 1], "largest_force_eV_per_angstrom": 0.11, "relaxation_settled": true, "thickest_mixed_layer_angstrom": 0.4, "contact_atoms": 61, "contact_atoms_over_3.6_angstrom_from_the_semiconductors": 38, "structure_from_the_learned_potential": {"lattice_angstrom": [[0.0, 5.904, 0.0], [-12.523, 0.0, 0.0], [2.227, 1.822, 39.28]], "species": ["Si", "Si", "Si", "Si", "Pd", "Pd", "Pd", "Pd", "Pd", "Pd", "Pd", "Pd", "Si", "Si", "Si", "Si", "Pd", "Pd", "Si", "Pd", "Si", "Si", "Pd", "Pd", "In", "P", "P", "P", "In", "In", "In", "P", "In", "P", "In", "P", "P", "In", "P", "P", "In", "In", "In", "P", "In", "In", "P", "P", "In", "In", "In", "P", "P", "P", "In", "In", "In", "P", "P", "P", "In", "In", "In", "P", "P", "P", "In", "In", "In", "P", "P", "P", "In", "In", "In", "P", "P", "P", "In", "In", "In", "P", "P", "P", "In", "P", "In", "In", "P", "P", "P", "In", "P", "P", "In", "In", "In", "P", "Pd", "In", "In", "P", "Pd", "Si", "Pd", "Pd", "Pd", "Pd", "Si", "Si", "Si", "Si", "Pd", "Pd", "Pd", "Si", "Pd", "Pd", "Pd", "Si", "Si", "Si", "Si", "Si", "Pd", "Pd", "Pd", "Pd", "Si", "Si", "Pd", "Pd", "Si", "Si", "Si", "Si", "Pd", "Pd"], "cartesian_positions_angstrom": [[-7.503, 4.502, -18.865], [-9.877, 1.57, -18.854], [-3.582, 1.561, -18.867], [-1.235, 4.55, -18.754], [-12.158, 2.635, -18.837], [-5.891, 2.589, -18.831], [-5.2, 5.53, -18.837], [-11.467, 5.568, -18.812], [-2.04, 2.649, -17.348], [-2.785, 5.721, -17.3], [-9.065, 5.526, -17.284], [-8.375, 2.636, -17.231], [-10.66, 3.625, -17.17], [-6.722, 0.692, -17.195], [-4.263, 3.733, -17.182], [-0.486, 0.752, -17.14], [-5.889, 2.561, -15.895], [-11.504, 5.442, -15.762], [-3.611, 1.567, -15.698], [-5.135, 5.493, -15.684], [-9.998, 1.404, -15.672], [-7.433, 4.43, -15.67], [-12.152, 2.524, -15.663], [-7.846, 0.776, -14.906], [-2.202, 2.925, -13.841], [-0.013, 4.429, -13.828], [-4.255, 4.512, -13.612], [-8.299, 4.503, -13.52], [-10.396, 2.995, -13.45], [-6.216, 2.907, -13.25], [-0.047, 5.86, -11.626], [-2.061, 1.531, -11.61], [-4.094, 5.892, -11.508], [-10.476, 1.452, -11.441], [-8.345, 0.09, -11.405], [-6.206, 1.414, -11.267], [-0.006, 4.448, -9.46], [-2.06, 2.922, -9.453], [-4.122, 4.433, -9.39], [-8.362, 4.409, -9.387], [-10.47, 2.953, -9.37], [-6.228, 3.005, -9.289], [-0.01, 5.888, -7.327], [-2.069, 1.489, -7.326], [-4.143, 5.907, -7.304], [-8.357, 5.906, -7.303], [-10.447, 1.468, -7.298], [-6.252, 1.454, -7.27], [-10.436, 2.952, -5.218], [-6.262, 2.952, -5.218], [-2.087, 2.952, -5.218], [0.0, 4.428, -5.218], [-8.349, 4.428, -5.218], [-4.174, 4.428, -5.218], [-8.349, 0.0, -3.131], [-4.174, 0.0, -3.131], [0.0, 0.0, -3.131], [-10.436, 1.476, -3.131], [-6.262, 1.476, -3.131], [-2.087, 1.476, -3.131], [-6.262, 2.952, -1.044], [-2.087, 2.952, -1.044], [-10.436, 2.952, -1.044], [-8.349, 4.428, -1.044], [-4.174, 4.428, -1.044], [0.0, 4.428, -1.044], [-4.174, 0.0, 1.044], [0.0, 0.0, 1.044], [-8.349, 0.0, 1.044], [-6.262, 1.476, 1.044], [-2.087, 1.476, 1.044], [-10.436, 1.476, 1.044], [-2.087, 2.952, 3.131], [-10.436, 2.952, 3.131], [-6.262, 2.952, 3.131], [-4.174, 4.428, 3.131], [0.0, 4.428, 3.131], [-8.349, 4.428, 3.131], [0.0, 0.0, 5.218], [-8.349, 0.0, 5.218], [-4.174, 0.0, 5.218], [-2.087, 1.476, 5.218], [-10.436, 1.476, 5.218], [-6.262, 1.476, 5.218], [-2.017, 3.02, 7.207], [-4.191, 4.351, 7.223], [-10.463, 2.983, 7.289], [-6.316, 2.949, 7.323], [-8.373, 4.452, 7.379], [-12.494, 4.502, 7.393], [-2.036, 1.35, 9.1], [-4.203, 0.028, 9.182], [-6.266, 1.466, 9.421], [-10.441, 1.55, 9.428], [-8.382, 0.026, 9.488], [-12.504, 5.788, 9.686], [-2.206, 2.904, 11.018], [-4.019, 4.616, 11.357], [-10.485, -0.007, 11.605], [-10.751, 2.845, 11.655], [-6.287, 1.876, 11.986], [-8.196, 5.566, 12.204], [-0.254, 4.492, 12.212], [-2.346, 5.61, 12.526], [-0.634, 1.461, 12.594], [-6.045, 4.559, 12.6], [-9.135, 1.425, 13.836], [-9.896, 4.344, 13.906], [-11.478, 0.341, 13.866], [-7.642, 3.406, 13.955], [-1.422, 3.355, 13.975], [-5.221, 0.496, 14.02], [-2.945, 1.404, 14.175], [-3.682, 4.433, 14.26], [-12.305, 4.417, 15.5], [-10.655, 2.502, 15.438], [-6.142, 4.467, 15.617], [-0.456, 1.482, 15.584], [-6.827, 1.499, 15.654], [-8.443, 5.52, 15.534], [-4.539, 2.527, 15.616], [-2.071, 5.48, 15.681], [-7.647, 3.412, 17.22], [-1.304, 3.386, 17.187], [-2.925, 1.48, 17.208], [-9.222, 1.49, 17.202], [-3.674, 4.421, 17.259], [-9.944, 4.439, 17.188], [-5.27, 0.444, 17.232], [-11.512, 0.443, 17.214], [-6.083, 4.438, 18.836], [-12.322, 4.444, 18.82], [-2.118, 5.474, 18.845], [-8.422, 5.482, 18.82], [-4.487, 2.516, 18.82], [-10.741, 2.526, 18.829], [-6.83, 1.498, 18.828], [-0.535, 1.484, 18.84]]}, "structure_relaxed_in_r2scan": {"lattice_angstrom": [[0.0, 5.904, 0.0], [-12.523, 0.0, 0.0], [2.211, 1.818, 39.261]], "species": ["Si", "Si", "Si", "Si", "Pd", "Pd", "Pd", "Pd", "Pd", "Pd", "Pd", "Pd", "Si", "Si", "Si", "Si", "Pd", "Pd", "Si", "Pd", "Si", "Si", "Pd", "Pd", "In", "P", "P", "P", "In", "In", "In", "P", "In", "P", "In", "P", "P", "In", "P", "P", "In", "In", "In", "P", "In", "In", "P", "P", "In", "In", "In", "P", "P", "P", "In", "In", "In", "P", "P", "P", "In", "In", "In", "P", "P", "P", "In", "In", "In", "P", "P", "P", "In", "In", "In", "P", "P", "P", "In", "In", "In", "P", "P", "P", "In", "P", "In", "In", "P", "P", "P", "In", "P", "P", "In", "In", "In", "P", "Pd", "In", "In", "P", "Pd", "Si", "Pd", "Pd", "Pd", "Pd", "Si", "Si", "Si", "Si", "Pd", "Pd", "Pd", "Si", "Pd", "Pd", "Pd", "Si", "Si", "Si", "Si", "Si", "Pd", "Pd", "Pd", "Pd", "Si", "Si", "Pd", "Pd", "Si", "Si", "Si", "Si", "Pd", "Pd"], "cartesian_positions_angstrom": [[-7.493, 4.48, -18.855], [-9.865, 1.557, -18.852], [-3.591, 1.552, -18.862], [-1.212, 4.525, -18.748], [-12.146, 2.615, -18.828], [-5.884, 2.562, -18.831], [-5.212, 5.522, -18.83], [-11.472, 5.563, -18.821], [-2.037, 2.65, -17.35], [-2.759, 5.719, -17.312], [-9.061, 5.536, -17.292], [-8.4, 2.64, -17.196], [-10.66, 3.656, -17.186], [-6.729, 0.701, -17.198], [-4.257, 3.748, -17.197], [-0.484, 0.769, -17.171], [-5.874, 2.557, -15.92], [-11.528, 5.465, -15.772], [-3.619, 1.559, -15.727], [-5.138, 5.49, -15.692], [-9.974, 1.395, -15.648], [-7.42, 4.443, -15.702], [-12.121, 2.537, -15.635], [-7.831, 0.792, -14.895], [-2.23, 2.917, -13.855], [-0.027, 4.426, -13.844], [-4.271, 4.503, -13.603], [-8.301, 4.53, -13.548], [-10.396, 3.019, -13.432], [-6.229, 2.865, -13.27], [-0.051, 5.867, -11.642], [-2.067, 1.539, -11.618], [-4.093, 5.886, -11.503], [-10.476, 1.449, -11.442], [-8.344, 0.076, -11.397], [-6.21, 1.404, -11.254], [-0.011, 4.453, -9.471], [-2.059, 2.919, -9.456], [-4.123, 4.43, -9.389], [-8.369, 4.403, -9.381], [-10.478, 2.95, -9.372], [-6.23, 3.006, -9.292], [-0.009, 5.886, -7.333], [-2.069, 1.489, -7.325], [-4.143, 5.906, -7.307], [-8.358, 5.906, -7.306], [-10.45, 1.47, -7.296], [-6.253, 1.457, -7.27], [-10.436, 2.952, -5.218], [-6.262, 2.952, -5.218], [-2.087, 2.952, -5.218], [0.0, 4.428, -5.218], [-8.349, 4.428, -5.218], [-4.174, 4.428, -5.218], [-8.349, 0.0, -3.131], [-4.174, 0.0, -3.131], [0.0, 0.0, -3.131], [-10.436, 1.476, -3.131], [-6.262, 1.476, -3.131], [-2.087, 1.476, -3.131], [-6.262, 2.952, -1.044], [-2.087, 2.952, -1.044], [-10.436, 2.952, -1.044], [-8.349, 4.428, -1.044], [-4.174, 4.428, -1.044], [0.0, 4.428, -1.044], [-4.174, 0.0, 1.044], [0.0, 0.0, 1.044], [-8.349, 0.0, 1.044], [-6.262, 1.476, 1.044], [-2.087, 1.476, 1.044], [-10.436, 1.476, 1.044], [-2.087, 2.952, 3.131], [-10.436, 2.952, 3.131], [-6.262, 2.952, 3.131], [-4.174, 4.428, 3.131], [0.0, 4.428, 3.131], [-8.349, 4.428, 3.131], [0.0, 0.0, 5.218], [-8.349, 0.0, 5.218], [-4.174, 0.0, 5.218], [-2.087, 1.476, 5.218], [-10.436, 1.476, 5.218], [-6.262, 1.476, 5.218], [-1.996, 3.013, 7.222], [-4.171, 4.357, 7.227], [-10.453, 2.972, 7.291], [-6.292, 2.955, 7.318], [-8.359, 4.444, 7.356], [-12.475, 4.505, 7.391], [-2.011, 1.318, 9.095], [-4.196, 0.024, 9.197], [-6.247, 1.484, 9.42], [-10.412, 1.557, 9.423], [-8.354, 0.022, 9.454], [-12.443, 5.774, 9.71], [-2.184, 2.83, 11.052], [-3.962, 4.585, 11.376], [-10.412, -0.105, 11.694], [-10.762, 2.8, 11.685], [-6.359, 1.891, 11.987], [-8.131, 5.636, 12.142], [-0.249, 4.488, 12.242], [-2.322, 5.6, 12.558], [-0.629, 1.45, 12.66], [-6.02, 4.607, 12.561], [-9.14, 1.45, 13.85], [-9.972, 4.286, 14.026], [-11.47, 0.309, 13.908], [-7.691, 3.47, 13.873], [-1.444, 3.366, 13.996], [-5.231, 0.498, 14.062], [-2.98, 1.431, 14.14], [-3.678, 4.442, 14.28], [-12.361, 4.441, 15.565], [-10.709, 2.468, 15.454], [-6.178, 4.475, 15.596], [-0.474, 1.52, 15.592], [-6.84, 1.518, 15.673], [-8.454, 5.544, 15.515], [-4.553, 2.558, 15.616], [-2.093, 5.527, 15.695], [-7.647, 3.381, 17.211], [-1.33, 3.354, 17.208], [-2.973, 1.461, 17.225], [-9.26, 1.48, 17.213], [-3.669, 4.414, 17.282], [-9.926, 4.413, 17.147], [-5.286, 0.429, 17.223], [-11.543, 0.419, 17.214], [-6.121, 4.458, 18.82], [-12.34, 4.463, 18.807], [-2.127, 5.496, 18.855], [-8.437, 5.489, 18.788], [-4.507, 2.549, 18.822], [-10.759, 2.551, 18.817], [-6.824, 1.498, 18.822], [-0.529, 1.499, 18.856]]}}, {"contact_face": "(010)", "contact_strains_percent": [-0.3, -3.7], "area_angstrom2": 98.6, "formula": "In48P48Pd51Si42", "electron_barrier_eV": 0.44, "hole_barrier_eV": 0.9, "interface_energy_J_per_m2": 0.76, "rough_electron_barriers_at_the_semiconductors_upper_and_lower_faces_from_the_field_in_its_middle_eV": [0.38, 0.5], "k_mesh": [4, 2, 1], "largest_force_eV_per_angstrom": 0.056, "relaxation_settled": true, "thickest_mixed_layer_angstrom": 0.4, "contact_atoms": 93, "contact_atoms_over_3.6_angstrom_from_the_semiconductors": 63, "structure_from_the_learned_potential": {"lattice_angstrom": [[0.0, 5.904, 0.0], [-16.698, 0.0, 0.0], [-1.189, 1.556, 38.964]], "species": ["Pd", "Pd", "Pd", "Pd", "Pd", "Si", "Pd", "Si", "Si", "Si", "Si", "Si", "Si", "Si", "Pd", "Pd", "Pd", "Pd", "Si", "Pd", "Pd", "Pd", "P", "In", "P", "P", "In", "P", "In", "In", "In", "In", "P", "P", "In", "In", "P", "P", "P", "P", "In", "In", "P", "P", "In", "In", "In", "In", "In", "In", "P", "P", "P", "P", "In", "In", "In", "In", "P", "P", "P", "P", "In", "In", "In", "In", "P", "P", "P", "P", "In", "In", "In", "In", "P", "P", "P", "P", "In", "In", "In", "In", "P", "P", "P", "P", "In", "In", "In", "In", "P", "P", "P", "P", "P", "In", "In", "P", "P", "In", "P", "In", "P", "In", "P", "In", "In", "P", "In", "P", "P", "In", "In", "P", "P", "P", "Pd", "In", "In", "Pd", "Pd", "Si", "Si", "Si", "Pd", "Pd", "Pd", "Pd", "Pd", "Si", "Si", "Pd", "Si", "Si", "Pd", "Pd", "Si", "Pd", "Si", "Pd", "Pd", "Pd", "Pd", "Pd", "Si", "Si", "Si", "Pd", "Pd", "Pd", "Si", "Si", "Si", "Si", "Si", "Si", "Pd", "Pd", "Pd", "Si", "Si", "Si", "Pd", "Pd", "Pd", "Pd", "Pd", "Pd", "Si", "Si", "Si", "Pd", "Pd", "Pd", "Si", "Si", "Si", "Si", "Si", "Si", "Pd", "Pd", "Pd", "Si", "Si", "Si", "Pd", "Pd", "Pd"], "cartesian_positions_angstrom": [[-3.324, 0.153, -15.38], [-8.854, 0.181, -15.264], [-14.428, 0.159, -15.236], [-0.479, 5.382, -15.206], [-6.046, 5.336, -15.187], [-5.154, 1.728, -15.138], [-11.566, 5.455, -15.053], [-7.892, 3.775, -15.061], [-2.323, 3.809, -15.08], [-16.282, 1.776, -15.05], [-10.687, 1.825, -15.013], [-13.344, 3.846, -14.959], [-15.464, 4.585, -13.574], [-4.353, 4.581, -13.593], [-14.51, 2.446, -13.501], [-3.388, 2.378, -13.507], [-6.182, 3.055, -13.469], [-0.676, 3.152, -13.436], [-9.69, 4.718, -13.415], [-8.953, 2.431, -13.386], [-11.618, 3.315, -13.274], [-2.226, 5.468, -12.828], [-1.765, 1.672, -11.81], [-12.33, 5.67, -11.707], [-10.611, 1.758, -11.591], [-6.384, 1.652, -11.579], [-8.49, 0.144, -11.478], [-14.426, 1.287, -11.472], [-16.523, 5.743, -11.383], [-4.383, 0.097, -11.321], [-2.076, 2.905, -9.507], [-14.505, 2.867, -9.441], [-8.385, 4.523, -9.396], [-12.498, 4.45, -9.403], [-6.324, 3.027, -9.418], [-10.441, 2.99, -9.369], [-4.168, 4.426, -9.344], [-16.648, 4.306, -9.313], [-2.084, 1.482, -7.344], [-6.262, 1.515, -7.327], [0.013, 5.898, -7.317], [-12.52, 5.911, -7.317], [-10.429, 1.489, -7.295], [-14.599, 1.468, -7.288], [-8.346, 0.038, -7.288], [-4.175, 0.03, -7.284], [-10.436, 2.952, -5.218], [-6.262, 2.952, -5.218], [-2.087, 2.952, -5.218], [-14.611, 2.952, -5.218], [-12.524, 4.428, -5.218], [-8.349, 4.428, -5.218], [-4.174, 4.428, -5.218], [0.0, 4.428, -5.218], [-8.349, 0.0, -3.131], [-4.174, 0.0, -3.131], [0.0, 0.0, -3.131], [-12.524, 0.0, -3.131], [-10.436, 1.476, -3.131], [-6.262, 1.476, -3.131], [-2.087, 1.476, -3.131], [-14.611, 1.476, -3.131], [-6.262, 2.952, -1.044], [-2.087, 2.952, -1.044], [-14.611, 2.952, -1.044], [-10.436, 2.952, -1.044], [-8.349, 4.428, -1.044], [-4.174, 4.428, -1.044], [0.0, 4.428, -1.044], [-12.524, 4.428, -1.044], [-4.174, 0.0, 1.044], [0.0, 0.0, 1.044], [-12.524, 0.0, 1.044], [-8.349, 0.0, 1.044], [-6.262, 1.476, 1.044], [-2.087, 1.476, 1.044], [-14.611, 1.476, 1.044], [-10.436, 1.476, 1.044], [-2.087, 2.952, 3.131], [-14.611, 2.952, 3.131], [-10.436, 2.952, 3.131], [-6.262, 2.952, 3.131], [-4.174, 4.428, 3.131], [0.0, 4.428, 3.131], [-12.524, 4.428, 3.131], [-8.349, 4.428, 3.131], [0.0, 0.0, 5.218], [-12.524, 0.0, 5.218], [-8.349, 0.0, 5.218], [-4.174, 0.0, 5.218], [-2.087, 1.476, 5.218], [-14.611, 1.476, 5.218], [-10.436, 1.476, 5.218], [-6.262, 1.476, 5.218], [-4.238, 4.368, 7.236], [-2.088, 3.006, 7.258], [-14.579, 2.994, 7.264], [-16.679, 4.429, 7.309], [-12.469, 4.418, 7.306], [-6.346, 2.936, 7.33], [-8.384, 4.456, 7.34], [-10.411, 2.903, 7.385], [-2.1, 1.293, 9.144], [-4.312, 5.876, 9.254], [-14.564, 1.437, 9.253], [-12.453, 5.915, 9.381], [-16.641, 5.847, 9.436], [-6.319, 1.525, 9.458], [-8.392, 5.896, 9.477], [-10.423, 1.554, 9.581], [-4.106, 4.343, 11.321], [-2.537, 2.302, 11.349], [-13.921, 2.618, 11.396], [-16.017, 4.417, 11.587], [-12.658, 4.869, 11.749], [-8.278, 4.795, 11.802], [-1.667, 4.85, 11.828], [-6.749, 2.529, 11.856], [-10.299, 2.346, 12.209], [-10.505, 5.127, 12.674], [-5.923, 5.01, 12.73], [-14.569, 5.429, 13.082], [-3.554, 5.509, 13.299], [-0.558, 3.353, 13.326], [-8.15, 0.8, 13.347], [-12.651, 1.102, 13.357], [-4.495, 1.81, 13.422], [-15.429, 1.748, 13.541], [-1.621, 1.179, 13.545], [-5.887, 0.519, 14.819], [-10.906, 0.411, 14.86], [-1.763, 4.728, 15.006], [-13.664, 2.487, 15.013], [-8.365, 2.418, 15.029], [-15.599, 4.06, 15.065], [-12.894, 4.785, 15.104], [-16.583, 0.384, 15.085], [-4.588, 4.137, 15.148], [-2.8, 2.527, 15.082], [-7.481, 4.683, 15.182], [-10.192, 4.006, 15.228], [-12.832, 1.095, 16.889], [-1.714, 1.085, 16.756], [-7.308, 1.055, 16.865], [-11.904, 3.376, 16.801], [-0.739, 3.381, 16.773], [-6.389, 3.341, 16.748], [-15.596, 1.801, 16.802], [-4.549, 1.764, 16.694], [-10.08, 1.729, 16.789], [-14.63, 5.414, 16.818], [-3.542, 5.424, 16.814], [-9.131, 5.362, 16.846], [-13.839, 2.455, 18.594], [-2.707, 2.438, 18.521], [-8.301, 2.435, 18.573], [-12.89, 4.73, 18.601], [-1.747, 4.745, 18.536], [-7.325, 4.707, 18.575], [-11.055, 0.398, 18.587], [-16.597, 0.422, 18.55], [-5.477, 0.401, 18.52], [-10.127, 3.986, 18.604], [-15.665, 4.029, 18.569], [-4.541, 3.994, 18.52], [-12.87, 1.061, 20.347], [-1.713, 1.063, 20.29], [-7.295, 1.04, 20.298], [-11.929, 3.34, 20.363], [-0.752, 3.359, 20.316], [-6.332, 3.316, 20.29], [-15.631, 1.795, 20.35], [-4.495, 1.768, 20.296], [-10.086, 1.765, 20.364], [-14.7, 5.377, 20.377], [-3.55, 5.378, 20.284], [-9.142, 5.387, 20.33], [-13.812, 2.423, 22.177], [-2.678, 2.432, 22.08], [-8.266, 2.405, 22.11], [-12.899, 4.726, 22.105], [-1.759, 4.704, 22.036], [-7.339, 4.672, 22.008], [-11.095, 0.379, 22.093], [-16.642, 0.383, 22.059], [-5.533, 0.344, 21.988], [-10.117, 4.019, 22.08], [-15.659, 4.036, 22.181], [-4.535, 4.016, 22.048]]}, "structure_relaxed_in_r2scan": {"lattice_angstrom": [[0.0, 5.904, 0.0], [-16.698, 0.0, 0.0], [-1.196, 1.496, 38.95]], "species": ["Pd", "Pd", "Pd", "Pd", "Pd", "Si", "Pd", "Si", "Si", "Si", "Si", "Si", "Si", "Si", "Pd", "Pd", "Pd", "Pd", "Si", "Pd", "Pd", "Pd", "P", "In", "P", "P", "In", "P", "In", "In", "In", "In", "P", "P", "In", "In", "P", "P", "P", "P", "In", "In", "P", "P", "In", "In", "In", "In", "In", "In", "P", "P", "P", "P", "In", "In", "In", "In", "P", "P", "P", "P", "In", "In", "In", "In", "P", "P", "P", "P", "In", "In", "In", "In", "P", "P", "P", "P", "In", "In", "In", "In", "P", "P", "P", "P", "In", "In", "In", "In", "P", "P", "P", "P", "P", "In", "In", "P", "P", "In", "P", "In", "P", "In", "P", "In", "In", "P", "In", "P", "P", "In", "In", "P", "P", "P", "Pd", "In", "In", "Pd", "Pd", "Si", "Si", "Si", "Pd", "Pd", "Pd", "Pd", "Pd", "Si", "Si", "Pd", "Si", "Si", "Pd", "Pd", "Si", "Pd", "Si", "Pd", "Pd", "Pd", "Pd", "Pd", "Si", "Si", "Si", "Pd", "Pd", "Pd", "Si", "Si", "Si", "Si", "Si", "Si", "Pd", "Pd", "Pd", "Si", "Si", "Si", "Pd", "Pd", "Pd", "Pd", "Pd", "Pd", "Si", "Si", "Si", "Pd", "Pd", "Pd", "Si", "Si", "Si", "Si", "Si", "Si", "Pd", "Pd", "Pd", "Si", "Si", "Si", "Pd", "Pd", "Pd"], "cartesian_positions_angstrom": [[-3.334, 0.192, -15.375], [-8.871, 0.22, -15.213], [-14.457, 0.232, -15.16], [-0.501, 5.459, -15.125], [-6.056, 5.356, -15.175], [-5.164, 1.765, -15.147], [-11.608, 5.495, -14.938], [-7.92, 3.831, -15.016], [-2.349, 3.874, -15.053], [-16.32, 1.863, -15.044], [-10.694, 1.862, -14.992], [-13.393, 3.912, -14.921], [-15.492, 4.609, -13.576], [-4.371, 4.618, -13.562], [-14.543, 2.503, -13.458], [-3.396, 2.422, -13.486], [-6.193, 3.073, -13.458], [-0.728, 3.231, -13.373], [-9.731, 4.718, -13.384], [-8.948, 2.448, -13.318], [-11.659, 3.304, -13.239], [-2.234, 5.599, -12.82], [-1.794, 1.733, -11.749], [-12.235, 5.662, -11.697], [-10.624, 1.815, -11.534], [-6.428, 1.66, -11.577], [-8.547, 0.17, -11.469], [-14.403, 1.177, -11.536], [-16.58, 5.751, -11.376], [-4.411, 0.137, -11.324], [-2.076, 2.927, -9.452], [-14.488, 2.811, -9.502], [-8.385, 4.558, -9.39], [-12.513, 4.443, -9.397], [-6.321, 3.052, -9.424], [-10.434, 3.023, -9.313], [-4.168, 4.451, -9.36], [-16.621, 4.287, -9.328], [-2.076, 1.465, -7.339], [-6.257, 1.527, -7.341], [0.027, 5.881, -7.319], [-12.542, 5.897, -7.313], [-10.442, 1.475, -7.293], [-14.605, 1.475, -7.308], [-8.338, 0.05, -7.267], [-4.179, 0.027, -7.278], [-10.436, 2.952, -5.218], [-6.262, 2.952, -5.218], [-2.087, 2.952, -5.218], [-14.611, 2.952, -5.218], [-12.524, 4.428, -5.218], [-8.349, 4.428, -5.218], [-4.174, 4.428, -5.218], [0.0, 4.428, -5.218], [-8.349, 0.0, -3.131], [-4.174, 0.0, -3.131], [0.0, 0.0, -3.131], [-12.524, 0.0, -3.131], [-10.436, 1.476, -3.131], [-6.262, 1.476, -3.131], [-2.087, 1.476, -3.131], [-14.611, 1.476, -3.131], [-6.262, 2.952, -1.044], [-2.087, 2.952, -1.044], [-14.611, 2.952, -1.044], [-10.436, 2.952, -1.044], [-8.349, 4.428, -1.044], [-4.174, 4.428, -1.044], [0.0, 4.428, -1.044], [-12.524, 4.428, -1.044], [-4.174, 0.0, 1.044], [0.0, 0.0, 1.044], [-12.524, 0.0, 1.044], [-8.349, 0.0, 1.044], [-6.262, 1.476, 1.044], [-2.087, 1.476, 1.044], [-14.611, 1.476, 1.044], [-10.436, 1.476, 1.044], [-2.087, 2.952, 3.131], [-14.611, 2.952, 3.131], [-10.436, 2.952, 3.131], [-6.262, 2.952, 3.131], [-4.174, 4.428, 3.131], [0.0, 4.428, 3.131], [-12.524, 4.428, 3.131], [-8.349, 4.428, 3.131], [0.0, 0.0, 5.218], [-12.524, 0.0, 5.218], [-8.349, 0.0, 5.218], [-4.174, 0.0, 5.218], [-2.087, 1.476, 5.218], [-14.611, 1.476, 5.218], [-10.436, 1.476, 5.218], [-6.262, 1.476, 5.218], [-4.224, 4.358, 7.237], [-2.077, 2.981, 7.274], [-14.568, 2.992, 7.264], [-16.677, 4.418, 7.296], [-12.461, 4.415, 7.314], [-6.344, 2.931, 7.334], [-8.377, 4.46, 7.344], [-10.402, 2.893, 7.384], [-2.083, 1.298, 9.205], [-4.313, 5.911, 9.218], [-14.548, 1.444, 9.263], [-12.442, 5.915, 9.378], [-16.608, 5.827, 9.419], [-6.317, 1.551, 9.487], [-8.373, 5.895, 9.483], [-10.413, 1.565, 9.595], [-4.077, 4.428, 11.298], [-2.63, 2.341, 11.378], [-13.929, 2.603, 11.418], [-15.998, 4.403, 11.546], [-12.694, 4.87, 11.761], [-8.276, 4.741, 11.792], [-1.627, 4.861, 11.839], [-6.722, 2.495, 11.936], [-10.316, 2.354, 12.243], [-10.52, 5.141, 12.64], [-5.896, 4.965, 12.754], [-14.625, 5.449, 13.067], [-3.555, 5.522, 13.307], [-0.534, 3.338, 13.315], [-8.177, 0.757, 13.349], [-12.679, 1.096, 13.366], [-4.458, 1.828, 13.491], [-15.425, 1.748, 13.57], [-1.618, 1.196, 13.539], [-5.921, 0.492, 14.765], [-10.898, 0.409, 14.841], [-1.746, 4.735, 14.985], [-13.659, 2.501, 15.047], [-8.422, 2.407, 15.007], [-15.6, 4.088, 15.041], [-12.9, 4.782, 15.048], [-16.594, 0.391, 15.111], [-4.568, 4.152, 15.164], [-2.763, 2.547, 15.125], [-7.489, 4.639, 15.153], [-10.219, 4.019, 15.222], [-12.85, 1.093, 16.894], [-1.71, 1.097, 16.774], [-7.327, 1.054, 16.82], [-11.91, 3.379, 16.79], [-0.71, 3.411, 16.777], [-6.401, 3.326, 16.725], [-15.585, 1.806, 16.789], [-4.574, 1.73, 16.637], [-10.1, 1.708, 16.763], [-14.632, 5.39, 16.831], [-3.506, 5.417, 16.831], [-9.136, 5.343, 16.838], [-13.861, 2.433, 18.606], [-2.762, 2.412, 18.509], [-8.343, 2.4, 18.552], [-12.912, 4.707, 18.616], [-1.745, 4.725, 18.571], [-7.338, 4.688, 18.553], [-11.076, 0.404, 18.581], [-16.611, 0.442, 18.554], [-5.52, 0.421, 18.492], [-10.147, 3.991, 18.61], [-15.673, 4.047, 18.613], [-4.554, 4.003, 18.491], [-12.856, 1.077, 20.37], [-1.719, 1.094, 20.289], [-7.312, 1.052, 20.305], [-11.915, 3.355, 20.386], [-0.724, 3.367, 20.359], [-6.319, 3.324, 20.276], [-15.623, 1.769, 20.365], [-4.509, 1.743, 20.288], [-10.085, 1.745, 20.382], [-14.673, 5.365, 20.407], [-3.542, 5.355, 20.277], [-9.148, 5.356, 20.34], [-13.834, 2.401, 22.226], [-2.682, 2.436, 22.1], [-8.304, 2.386, 22.141], [-12.907, 4.713, 22.142], [-1.774, 4.72, 22.035], [-7.352, 4.639, 21.99], [-11.127, 0.39, 22.116], [-16.662, 0.408, 22.08], [-5.569, 0.338, 21.969], [-10.142, 4.025, 22.132], [-15.672, 4.042, 22.204], [-4.546, 4.024, 22.066]]}}], "notes_on_the_results": {"notes": ["the search could add or remove atoms at the chemical potentials given, as if from a reservoir, and the interface energy includes what that gained; had the two crystals been their only source, with pure elements left over, the same cells would give 1.13 J/m², or less if those elements reacted in turn"]}, "run_times": ["structure search with the learned potential PET-MAD, 5 runs (138 to 206 atoms): 866 to 1,468 s each on 16 vCPUs (AMD EPYC).", "r²SCAN relaxation in our DFT code, 4 runs (138 to 206 atoms): 176 to 565 s each on 16 vCPUs (AMD EPYC).", "r²SCAN single point in our DFT code (202 atoms): 341 s on 60 vCPUs (Intel Xeon).", "r²SCAN single point in our DFT code (206 atoms): 131 s on 60 vCPUs (AMD EPYC).", "r²SCAN single point in our DFT code, 2 runs (138 to 189 atoms): 102 to 247 s each on 16 vCPUs (AMD EPYC)."]}